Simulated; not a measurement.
{"formula": "Ba2MgZn3Sn4", "space_group": "P-4m2", "property": "Mössbauer parameters", "of": {"nucleus": "119Sn"}, "method": {"name": "r²SCAN", "program": "dft", "known_error": "In our tests its isomer shifts missed 27 measured ones by 0.12 mm/s on average, and its splittings were typically a quarter off, and too large for tin(II)."}, "notes": ["The parameters are for atoms at rest. Velocities are for the γ ray of 23.87 keV. The splitting has the sign of eQVzz, for the excited level's tabulated quadrupole moment Q of −132 mb (Stone, IAEA, INDC(NDS)-0833, 2021). A site's number counts its element's sites in the structure's order.", "The isomer shift is against CaSnO₃ or SnO₂, from the density at the nucleus by a straight line that is fitted to the measured shifts of 27 sites. How well it ranks similar crystals hasn't been tested.", "Spin–orbit coupling is left out, which can move the gradients at and beside Sn. In our tests it moved some heavy elements' by next to nothing, and Bi's in Bi₂Se₃ by over half."], "structure": {"cell": {"a": 4.764, "c": 11.633}, "sites": [["Ba", "2g", 0, 0.5, 0.2521], ["Mg", "1a", 0, 0, 0], ["Zn", "1b", 0.5, 0.5, 0], ["Zn", "2g", 0, 0.5, 0.6326], ["Sn", "1c", 0.5, 0.5, 0.5], ["Sn", "1d", 0, 0, 0.5], ["Sn", "2g", 0, 0.5, 0.8632]], "relaxed_in": "r²SCAN", "starting_structure": "a calculated one from the Alexandria database"}, "values": {"sites": {"Sn1": {"isomer_shift_mm_per_s": 2.28, "quadrupole_splitting_mm_per_s": 1.71, "Vzz_1e21_V_per_m2": -20.6, "asymmetry": 0, "Vzz_axis": "along c"}, "Sn2": {"isomer_shift_mm_per_s": 2.28, "quadrupole_splitting_mm_per_s": 1.78, "Vzz_1e21_V_per_m2": -21.5, "asymmetry": 0, "Vzz_axis": "along c"}, "Sn3": {"isomer_shift_mm_per_s": 1.83, "quadrupole_splitting_mm_per_s": 0.9, "Vzz_1e21_V_per_m2": -10.7, "asymmetry": 0.19, "Vzz_axis": "at right angles to c"}}, "mean_isomer_shift_mm_per_s": 2.05}, "ground_state": {"method": "r²SCAN", "program": "dft", "energy_above_hull_meV_per_atom": 8, "magnetic_order": "none"}, "notes_on_the_results": {"notes": ["By Löwdin's projections, Sn1's valence shell holds 1.60 s and 3.08 p electrons, of which the p orbital along the axis of Vzz holds 1.23 electrons, and the two across it 0.93 each on average; Sn2's valence shell holds 1.60 s and 3.08 p electrons, of which the p orbital along the axis of Vzz holds 1.23 electrons, and the two across it 0.92 each on average; Sn3's valence shell holds 1.54 s and 3.78 p electrons, of which the p orbital along the axis of Vzz holds 1.31 electrons, and the two across it 1.23 each on average. These counts move charge from anions to cations, so they compare only between sites with like neighbours, and to about 0.03 electron. In our tests such counts followed large changes of a gradient, but not always those of about 10%. In a few test crystals an s electron was worth about +3.6 mm/s of shift, and a p electron −0.4."]}, "run_times": {"this_property": ["r²SCAN single point with electric field gradients, 2 runs (10 atoms): 21 s (726 k-points) and 26 s (1,440 k-points) on 16 vCPUs (AMD EPYC).", "r²SCAN single point (10 atoms, 384 k-points): 45 s on 4 vCPUs (AMD EPYC).", "Together these used 16 vCPU-minutes."]}}